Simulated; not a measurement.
{"formula": "Mg4PdIn3", "space_group": "P4/mmm", "property": "optical response and colour of a metal", "method": {"name": "r²SCAN", "program": "dft", "known_error": "In our tests on 21 metals, its reflectance near 633 nm missed the measured one by 4 percentage points in the median, but by 19 to 28 in copper, TiN and AuAl₂, and in an earlier test by 38 in VN."}, "notes": ["The spectrum is that of independent particles, without local fields or spin–orbit coupling. The free electrons' damping isn't calculated, but taken as 0.1 eV. The transitions between bands are smeared by 0.1 eV, and their lifetimes, which would smooth peaks and dips, are left out.", "A reflectance is a flat surface's at normal incidence, and the colour is that of its mirror reflection in daylight. They and ε are means over polarisations. The film is free-standing and has that mean ε, and the sunlight is AM1.5G. The sphere is far smaller than the wavelength, and a value for a range is a mean over photon energy.", "The lowest plasmon is taken as the first energy at which ε₁ rises through zero with an ε₂ under 2, or under 5 if that zero is sharp. The strongest peak of energy loss can lie far higher. Over 8 eV ε₁ often grazes zero, so the plasmon can be many eV wide, and another zero could have counted. Its energy hasn't been tested against measurement."], "values": {"unscreened_plasma_energy_of_free_electrons_eV": 7.7, "least_unscreened_plasma_energy_over_polarisations_eV": 6.51, "polarisation_of_plasmon_and_onset": "across c", "lowest_plasmon_eV": 11.73, "interband_onset_eV": null, "reflectance_percent": {"450 nm": 76, "550 nm": 82, "633 nm": 81, "650 nm": 83}, "permittivity_at_633_nm": {"ε1": -24, "ε2": 16}, "interband_ε2": {"0.5 eV": 82, "0.75 eV": 47, "1 eV": 55, "1.25 eV": 52, "1.5 eV": 26, "2 eV": 15, "3 eV": 7.5, "5 eV": 2.3}, "plasmonic_quality_−ε1/ε2_at_633_nm": 1.5, "colour_CIELAB": {"L*": 92, "a*": -1, "b*": 3, "C*": 3}, "sunlight_absorbed_by_an_opaque_piece_percent": 17, "daylight_through_a_10_nm_film_percent": 20, "width_of_hyperbolic_range_eV": 0.0, "absorption_of_a_small_sphere_in_water_um2_per_um3": {"400 to 700 nm": 9.2, "700 to 1350 nm": 1.6}, "mean_interband_ε2_from_800_to_2500_nm": 50}, "structure": {"cell": {"a": 3.206, "c": 16.223}, "sites": [["Mg", "2g", 0, 0, 0.0946], ["Mg", "2g", 0, 0, 0.364], ["Pd", "1c", 0.5, 0.5, 0], ["In", "1d", 0.5, 0.5, 0.5], ["In", "2h", 0.5, 0.5, 0.2303]], "relaxed_in": "r²SCAN", "starting_structure": "a calculated one from the Alexandria database"}, "ground_state": {"method": "r²SCAN", "program": "dft", "energy_above_hull_meV_per_atom": 12, "magnetic_order": "none"}, "notes_on_the_results": {"notes": ["The free electrons' plasma energy is 7.70 eV (8.2 across c and 6.5 along c). The plasmon is given for light polarised across c, where the crystal conducts best. With the transitions between bands, the lowest plasmon lies at 11.73 eV, where that polarisation's ε₁ rises through zero and ε₂, with the free electrons' part, is 0.37.", "For light polarised across c, the ε₂ of the transitions between bands is already over 1 at 0.3 eV, the lowest energy that is looked at, so no onset is given. A clear window, in which it stays under 1 just above the plasmon, is looked for only where the plasmon lies under 5 eV.", "At 633 nm, depending on the polarisation, it reflects 83% across c and 78% along c, a contrast of 5 points.", "The absorption of a small sphere of it in water has no strong, clear peak between 0.5 and 5 eV, but rises to 161 μm² per μm³ by 5 eV. The sphere's plasmon needs ε₁ near −3.5 and a small ε₂."]}, "run_times": {"this_property": ["r²SCAN single point with independent-particle optics (8 atoms, 392 k-points, 53 empty bands, k·p interpolation between the k-points): 8.4 min on 4 vCPUs (AMD EPYC)."]}}